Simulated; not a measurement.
{"formula": "Li2HgZnCl6", "space_group": "R3", "property": "relaxed structure and formation energy", "method": {"name": "r²SCAN", "program": "dft", "known_error": "On oxides and halides in our tests, it missed measured formation enthalpies by 0.07 eV per atom and volumes by 1% on average. Its competing phases and elements may have used any of our builds. Put on one zero, their energies agreed within 0.13 meV per atom in nine of ten, but about one magnetic run in fifty ended in another state."}, "notes": ["DFT took every step of the relaxation. No distortion of lower symmetry was looked for, except any that an order of spins or orbitals brings, so the crystal may be unstable against one.", "The values with spin–orbit coupling rest on a further run, with no atom moved. All the others leave it out.", "The hull is built from a list of measured and predicted phases of these elements, in the same method. Most of those were relaxed by a learned potential and then loosely by DFT, which in a few left the potential's cell as it was.", "A label such as Li1 counts that element's sites, in the structure's order.", "The formation energy is relative to bcc Li, solid Hg, hcp Zn and Cl₂ molecules.", "Our list of phases has no other structure of this formula, so none was compared.", "The gap of a halide in r²SCAN is typically 25 to 35% too narrow, by our tests."], "caution": "Some of these results are doubtful; see the notes after them.", "structure": {"cell": {"a": 6.417, "c": 17.436}, "sites": [["Li", "3a", 0, 0, 0], ["Li", "3a", 0, 0, 0.4891], ["Hg", "3a", 0, 0, 0.2018], ["Zn", "3a", 0, 0, 0.6924], ["Cl", "9b", 0.0146, 0.3381, 0.7541], ["Cl", "9b", 0.0223, 0.7113, 0.5923]], "relaxed_in": "r²SCAN", "before_relaxation": {"source": "a calculated one from the Alexandria database", "space_group": "R3", "cell": {"a": 6.495, "c": 17.648}, "sites": [["Li", "3a", 0, 0, 0], ["Li", "3a", 0, 0, 0.4905], ["Hg", "3a", 0, 0, 0.2039], ["Zn", "3a", 0, 0, 0.6959], ["Cl", "9b", 0.0157, 0.3402, 0.7534], ["Cl", "9b", 0.0224, 0.713, 0.5917]]}}, "values": {"formation_energy_eV_per_atom": -1.433, "energy_above_hull_meV_per_atom": 51, "cohesive_energy_eV_per_atom": 2.72, "band_gap_eV": 2.77, "gap_is_direct": false, "least_direct_gap_eV": 2.79, "density_g_per_cm3": 3.95, "volume_Å3_per_atom": 20.73, "magnetic_order": "none", "formation_energy_with_spin_orbit_eV_per_atom": -1.43, "band_gap_with_spin_orbit_eV": 2.74, "least_direct_gap_with_spin_orbit_eV": 2.75, "dimensions_of_bonding": 3, "is_polar": true, "nearest_neighbours_Å": {"Zn–Cl": 2.38, "Li–Cl": 2.51, "Hg–Cl": 2.56}, "neighbours": {"Li1": "6 Cl (3 at 2.51 and 3 at 2.58 Å) [LiCl₆ octahedron, angles 83 to 96°]", "Li2": "6 Cl (3 at 2.52 and 3 at 2.64 Å) [LiCl₆ octahedron, angles 79 to 99°]", "Hg": "6 Cl (3 at 2.56 and 3 at 2.88 Å)", "Zn": "6 Cl (3 at 2.38 and 3 at 2.60 Å) [ZnCl₆ octahedron, angles 80 to 101°]", "Cl1": "1 Zn at 2.38 Å, 2 Li at 2.52 and 2.58 Å and 1 Hg at 2.88 Å", "Cl2": "2 Li at 2.51 and 2.64 Å, 1 Hg at 2.56 Å and 1 Zn at 2.60 Å"}, "shortest_distances_of_other_pairs_Å": {"Li–Hg": 3.52, "Li–Zn": 3.54}, "lowest_mixture_of_other_formulas": [{"formula": "Li2ZnCl4", "space_group": "Fd-3m", "share_of_atoms": 0.7, "formation_energy_eV_per_atom": -1.779, "structure_is_from": "the Materials Project"}, {"formula": "HgCl2", "space_group": "Pnma", "share_of_atoms": 0.3, "formation_energy_eV_per_atom": -0.796, "structure_is_from": "the Materials Project"}], "energy_above_that_mixture_meV_per_atom": 51, "lower_form_from_a_second_start": {"space_group": "R3", "cell": {"a": 6.426, "c": 18.007}, "sites": [["Li", "3a", 0, 0, 0], ["Li", "3a", 0, 0, 0.4869], ["Hg", "3a", 0, 0, 0.2972], ["Zn", "3a", 0, 0, 0.6758], ["Cl", "9b", -0.0094, 0.324, 0.7378], ["Cl", "9b", 0.0314, 0.713, 0.581]]}}, "notes_on_the_results": {"notes": ["Through its 6 Cl, Li1 shares a face with 1 Hg, edges with 3 Zn, and corners with 6 Li (Li–Cl–Li 129 to 139°) and 3 Hg. Through its 6 Cl, Li2 shares a face with 1 Zn, edges with 3 Hg, and corners with 6 Li (Li–Cl–Li 129 to 139°) and 3 Zn. Through its 6 Cl, Hg shares a face with 1 Li, edges with 3 Li, and corners with 3 Li and 6 Zn. Through its 6 Cl, Zn shares a face with 1 Li, edges with 3 Li, and corners with 3 Li and 6 Hg.", "Started from a learned potential's guess instead, DFT relaxes the crystal into another form, with space group R3 and 21.46 Å³ per atom, which is 7 meV per atom lower, and which the energy above the hull doesn't count.", "Neighbours in that form: Li1 has 6 Cl (3 at 2.55 and 3 at 2.61 Å) [LiCl₆ octahedron, angles 83 to 97°]. Li2 has 6 Cl (3 at 2.58 and 3 at 2.59 Å) [LiCl₆ octahedron, angles 82 to 98°]. Hg has 6 Cl (3 at 2.55 and 3 at 2.86 Å). Zn has 6 Cl (3 at 2.39 and 3 at 2.59 Å) [ZnCl₆ octahedron, angles 81 to 100°]. Cl1 has 1 Zn at 2.39 Å, 2 Li at 2.55 and 2.58 Å and 1 Hg at 2.86 Å. Cl2 has 1 Hg at 2.55 Å, 2 Li at 2.59 and 2.61 Å and 1 Zn at 2.59 Å. The shortest Li–Zn distance is 3.40 Å, Li–Hg 3.42 Å and Hg–Zn 3.80 Å.", "The other values and the later notes are of the crystal, and not of that form.", "No moments survive from a start with parallel spins.", "The band gap is indirect, from a point near k = (0, 0, 0.4) to Γ. At their nearest, the two edges' k-points lie 0.14 Å⁻¹ apart. The least direct gap lies at Γ. Here k is in the reciprocal axes of the conventional cell."]}, "run_times": {"relaxation_and_ground_state": ["The learned potential PET-MAD, first guess at the structure, which DFT may not use (10 atoms): 16 s on 4 vCPUs (Intel Xeon).", "r²SCAN single point, 5 runs (10 atoms): from 8 s (3×3×3 k-mesh) to 16 s (50 k-points, spin-polarised) on 4 vCPUs (Intel Xeon), summing to 69 s.", "r²SCAN relaxation, 3 runs (10 atoms): from 10 s (3×3×3 k-mesh, 5 steps) to 13 s (50 k-points, 5 steps) on 4 vCPUs (Intel Xeon), summing to 33 s.", "r²SCAN single point with band energies, 3 runs (10 atoms, 4×4×4 k-mesh): from 9 s (bands at 10 k-points) to 14 s (bands at 69 k-points) on 4 vCPUs (Intel Xeon), summing to 36 s.", "r²SCAN+SOC single point with band energies (10 atoms, 3×3×3 k-mesh, bands at 10 k-points): 10 s on 16 vCPUs (Intel Xeon).", "Together these used 13 vCPU-minutes."]}}